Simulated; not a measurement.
{"formula": "Ba2CrS3", "space_group": "Pnma", "property": "plasma frequency and Fermi velocity", "method": {"name": "r²SCAN+rVV10", "program": "The DFT code and BoltzTraP2 26.3.1", "known_error": "In our tests on 28 metals, its plasma frequencies missed the measured ones by 13% in the median and were mostly too high, most of all in the magnets Fe and FeSn, at 1.7 and 2.6 times the measured."}, "notes": ["BoltzTraP2 interpolated the bands from 247 irreducible k-points. The sums over the Fermi surface are at 300 K, without spin–orbit coupling. The plasma frequency is Drude's, unscreened. All electrons are taken to have one mean free path λ, which isn't calculated. Correlations that make electrons heavier are left out.", "These are the figures of the magnetic order that is given, and can change much with that order.", "The remaining notes are on the crystal's structure and ground state.", "Without a U, r²SCAN+rVV10 can turn an insulating sulfide or selenide with moments into a metal, as r²SCAN did GaV₄S₈ in our tests, though most such metals had no gap in HSE06 either.", "r²SCAN+rVV10 can give a metal moments that are too large, or that the real one lacks, and can choose the wrong order.", "r²SCAN puts the magnetic metals Cr, Fe and Co too low in energy beside many of their compounds, so this crystal's energy above the hull may be too high."], "caution": "Some of these results are doubtful; see the notes after them.", "values": {"plasma_frequency_eV": 1.15, "rms_fermi_velocity_1e5_m_per_s": 1.75, "resistivity_times_mean_free_path_1e-16_ohm_m2": 75.4, "lowest_plasma_frequency_eV": 0.15, "highest_plasma_frequency_eV": 1.91, "resistivity_times_mean_free_path_along_best_axis_1e-16_ohm_m2": 28.2, "resistivity_times_mean_free_path_along_worst_axis_1e-16_ohm_m2": null}, "structure": {"cell": {"a": 8.643, "b": 4.4, "c": 16.87}, "sites": [["Ba", "4c", 0.0923, 0.25, 0.2108], ["Ba", "4c", 0.2408, 0.25, 0.955], ["Cr", "4c", 0.121, 0.25, 0.6318], ["S", "4c", 0.1713, 0.25, 0.7708], ["S", "4c", 0.3681, 0.25, 0.5688], ["S", "4c", 0.4798, 0.25, 0.1051]], "relaxed_in": "r²SCAN+rVV10", "starting_structure": "a guess, made by putting other elements into another crystal's structure, and relaxing or resizing it with learned potentials"}, "ground_state": {"method": "r²SCAN+rVV10", "program": "dft", "energy_above_hull_meV_per_atom": 60, "magnetic_order": "antiferromagnetic", "kind_of_order_is_decided_in_this_method": false}, "notes_on_the_results": {"notes": ["The plasma frequency is 1.91 eV along b, 0.53 along a and 0.15 along c, with a root mean square of 1.15. On their own k-mesh, these sums have 0.44 states per eV and atom at the Fermi level.", "The resistivity times λ is 28.2 × 10⁻¹⁶ Ω m² along b, 279 along a and 1200 along c, with a harmonic mean of 75.4. A product of over 999 isn't given as a value, since it is only rough, and the k-mesh's noise can make it far too low.", "A plasma frequency under 0.2 eV may be mostly the k-mesh's noise.", "Its free electrons move almost only along one direction. Such a metal often opens a gap by a Peierls distortion, which needs a larger cell or less symmetry than the relaxation allows.", "The remaining notes are on the crystal's structure and ground state.", "The magnetic order is undecided, since the lowest states are too close to rank with confidence."]}, "run_times": {"this_property": ["r²SCAN+rVV10 single point with band energies, 5 runs (24 atoms, 128 k-points, spin-polarised): from 59 s (bands at 40 k-points) to 2.7 min (bands at 320 k-points) on 16 vCPUs (AMD EPYC), summing to 9.7 min.", "BoltzTraP2, band interpolation and Boltzmann transport, 3 runs (24 atoms, 12 bands): from 2 s (40 irreducible k-points) to 4 s (247 irreducible k-points) on 4 vCPUs (AMD EPYC), summing to 9 s.", "Together these used 2.6 vCPU-hours."]}}